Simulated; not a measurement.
{"formula": "Hf4Ru3Cu", "space_group": "Pmmm", "property": "Mössbauer parameters", "of": {"nucleus": "99Ru"}, "method": {"name": "r²SCAN", "program": "dft", "known_error": "In our tests its isomer shifts missed 11 measured ones by 0.06 mm/s on average, of a range of 1.9."}, "notes": ["The parameters are for atoms at rest. Velocities are for the γ ray of 89.4 keV. The coupling is eQVzz, for the excited level's tabulated quadrupole moment Q of +231 mb (Stone, IAEA, INDC(NDS)-0833, 2021). A site's number counts its element's sites in the structure's order.", "The isomer shift is against Ru metal, from the density at the nucleus by a straight line that is fitted to the measured shifts of 11 sites. Four of those are complex ions, which we calculated in salts of our own choice. We haven't compared this nucleus's calculated couplings with measured ones.", "Spin–orbit coupling is left out, which can move the gradients at and beside Hf. In our tests it moved some heavy elements' by next to nothing, and Bi's in Bi₂Se₃ by over half."], "structure": {"cell": {"a": 3.21, "b": 4.573, "c": 9.183}, "sites": [["Hf", "1a", 0, 0, 0], ["Hf", "1c", 0, 0, 0.5], ["Hf", "2r", 0, 0.5, 0.2497], ["Ru", "1f", 0.5, 0.5, 0], ["Ru", "2s", 0.5, 0, 0.2494], ["Cu", "1h", 0.5, 0.5, 0.5]], "relaxed_in": "r²SCAN", "starting_structure": "a calculated one from the Alexandria database"}, "values": {"sites": {"Ru1": {"isomer_shift_mm_per_s": -0.1, "quadrupole_coupling_mm_per_s": 0.09, "Vzz_1e21_V_per_m2": 1.11, "asymmetry": 0.55, "Vzz_axis": "along b"}, "Ru2": {"isomer_shift_mm_per_s": 0.05, "quadrupole_coupling_mm_per_s": 0.1, "Vzz_1e21_V_per_m2": 1.25, "asymmetry": 0.26, "Vzz_axis": "along b"}}, "mean_isomer_shift_mm_per_s": 0.0}, "ground_state": {"method": "r²SCAN", "program": "dft", "energy_above_hull_meV_per_atom": 38, "magnetic_order": "none"}, "notes_on_the_results": {"notes": ["At Ru1, a coarser mesh of k-points changes the quadrupole coupling by 0.01 mm/s.", "At Ru2, a coarser mesh of k-points changes the quadrupole coupling by 0.01 mm/s.", "By Löwdin's projections, Ru1's d orbitals hold 7.43 electrons, and dxy + dx²−y² − (dxz + dyz)/2 − dz² is −0.02, with z along the axis of Vzz; Ru2's d orbitals hold 7.41 electrons, and dxy + dx²−y² − (dxz + dyz)/2 − dz² is −0.01, with z along the axis of Vzz. These counts move charge from anions to cations, so they compare only between sites with like neighbours, and to about 0.03 electron. A positive imbalance makes Vzz more positive, but uneven p orbitals, which aren't counted, often outweigh it."]}, "run_times": {"this_property": ["r²SCAN single point with electric field gradients, 2 runs (8 atoms): 22 s (1,400 k-points) and 35 s (2,940 k-points) on 16 vCPUs (AMD EPYC).", "r²SCAN single point (8 atoms, 640 k-points): 57 s on 4 vCPUs (AMD EPYC).", "Together these used 19 vCPU-minutes."]}}